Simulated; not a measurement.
{"formula": "Ge4Te3Se", "space_group": "R3m", "property": "infrared spectrum", "method": {"name": "r²SCAN+rVV10, from the harmonic vibrations at Γ and the Born charges, with the response to a field in r²SCAN", "program": "dft", "known_error": "In our tests of r²SCAN on 200 measured infrared and Raman lines of 41 crystals, half of the frequencies were within 1.6% and nine in ten within 7%, soft ones worst, but no intensity was compared with a measurement."}, "notes": ["By symmetry, the optical modes are 5A1 + 7E, seen in both Raman and infrared spectra; and 2A2, seen in neither.", "The lines are at their harmonic, transverse frequencies. Stability away from Γ wasn't calculated. Intensities are areas, averaged over directions and for a mole of the formula as it's written. A relative one has the largest as 100, and is null where symmetry forbids the line. Brackets give the direction of the field that is absorbed. Only the main shares of the kinetic energy are given. A line with no motion named may still stretch bonds.", "The remaining notes are on the crystal's structure and ground state.", "The ground state's two gaps alone don't show whether spin–orbit coupling has inverted the bands."], "caution": "Some of these results are doubtful; see the notes after them.", "values": {"infrared_active_lines": 12, "strongest_line_cm-1": 88, "its_intensity_km_per_mol": 3228, "total_intensity_km_per_mol": 6267, "highest_polar_longitudinal_frequency_cm-1": 184, "lines": [{"frequency_cm-1": 56, "symmetry": "A2", "relative_intensity": null, "raman_active": false, "kinetic_energy": "Te 53%, Ge 47%"}, {"frequency_cm-1": 57, "symmetry": "E (⊥ c)", "relative_intensity": 4, "raman_active": true, "kinetic_energy": "Ge 50%, Te 47%"}, {"frequency_cm-1": 61, "symmetry": "E (⊥ c)", "relative_intensity": 0, "raman_active": true, "kinetic_energy": "Te 52%, Ge 38%"}, {"frequency_cm-1": 63, "symmetry": "A1 (∥ c)", "relative_intensity": 0, "raman_active": true, "kinetic_energy": "Ge 45%, Se 29%, Te 27%"}, {"frequency_cm-1": 84, "symmetry": "A2", "relative_intensity": null, "raman_active": false, "kinetic_energy": "Ge 53%, Te 47%"}, {"frequency_cm-1": 84, "symmetry": "E (⊥ c)", "relative_intensity": 31, "raman_active": true, "kinetic_energy": "Te 60%, Ge 28%"}, {"frequency_cm-1": 85, "symmetry": "A1 (∥ c)", "relative_intensity": 0, "raman_active": true, "kinetic_energy": "Te 43%, Ge 39%, Se 18%"}, {"frequency_cm-1": 88, "symmetry": "E (⊥ c)", "relative_intensity": 100, "raman_active": true, "kinetic_energy": "Ge 78%"}, {"frequency_cm-1": 108, "symmetry": "E (⊥ c)", "relative_intensity": 0, "raman_active": true, "kinetic_energy": "Ge 48%, Te 43%"}, {"frequency_cm-1": 115, "symmetry": "A1 (∥ c)", "relative_intensity": 15, "raman_active": true, "kinetic_energy": "Ge 67%, Te 32%"}, {"frequency_cm-1": 121, "symmetry": "E (⊥ c)", "relative_intensity": 14, "raman_active": true, "kinetic_energy": "Ge 70%, Te 28%"}, {"frequency_cm-1": 140, "symmetry": "A1 (∥ c)", "relative_intensity": 11, "raman_active": true, "kinetic_energy": "Ge 57%, Te 43%"}, {"frequency_cm-1": 154, "symmetry": "E (⊥ c)", "relative_intensity": 12, "raman_active": true, "kinetic_energy": "Ge 49%, Se 44%", "motion": "stretches Ge–Se"}, {"frequency_cm-1": 176, "symmetry": "A1 (∥ c)", "relative_intensity": 7, "raman_active": true, "kinetic_energy": "Ge 54%, Se 42%", "motion": "stretches Ge–Se"}]}, "structure": {"cell": {"a": 8.236, "c": 10.785}, "sites": [["Ge", "3a", 0, 0, 0], ["Ge", "9b", 0.1575, 0.8425, 0.3335], ["Te", "9b", 0.1664, 0.8336, 0.802], ["Se", "3a", 0, 0, 0.4559]], "relaxed_in": "r²SCAN+rVV10", "starting_structure": "an ordered model of a disordered alloy, made by putting other elements into a structure from the Materials Project or the Crystallography Open Database and relaxing it with the learned potential PET-OMat"}, "ground_state": {"method": "r²SCAN+rVV10", "program": "dft", "energy_above_hull_meV_per_atom": 47, "magnetic_order": "none"}, "notes_on_the_results": {"notes": ["The Born charges, as means over directions and each element's atoms, are 4.66 for Ge, −5.16 for Te and −3.17 for Se.", "Spin–orbit coupling may invert the bands, and these values, which leave it out, could then be far off.", "The remaining notes are on the crystal's structure and ground state.", "In r²SCAN+rVV10, a gap as narrow as this crystal's is often half the real one, or less."]}, "run_times": {"this_property": ["r²SCAN+rVV10 finite-difference Γ-point phonons with their ground state (8 atoms, 196 k-points): 9.5 min on 4 vCPUs (Intel Xeon Platinum 8375C).", "r²SCAN DFPT permittivity and Born charges with their ground state (8 atoms, 196 k-points, 2,000-point k-mesh for the density and further k-points of its own for the field's response): 3.4 min on 16 vCPUs (AMD EPYC).", "Together these used 92 vCPU-minutes."]}}